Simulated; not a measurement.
{"formula": "BaSr2O3", "space_group": "P-3m1", "property": "point defect", "of": {"defect": "F on O's site", "site": ["O", "2d", "1/3", "2/3", 0.8189]}, "method": {"name": "r²SCAN supercell at one k-point, searched from several starting structures in PBEsol, relaxed in VASP, given its energies by single points in our DFT code, corrected for its size, and set against HSE06's band edges", "program": "VASP 6.6.1 for the supercells' structures, with our DFT code for their energies, our DFT code for the band edges and the permittivity, and pydefect 0.10.1 for the correction", "known_error": "Twenty donors' levels were 0.15 eV from measured ones on average, but the seven deeper than 0.1 eV were 0.4 off and the worst 1.4; formation energies were 0.5 eV off for Schottky and Frenkel pairs, nearly all in halides, and a like calculation of neutral oxygen vacancies was 0.8 eV off. All those tests but the oxygen vacancies' had VASP's energies for the supercells, and not our DFT code's. The cells weren't relaxed again in our DFT code, which would usually change the energies only slightly."}, "notes": ["Charges from +1 to −1 were calculated, in a supercell of 54 atoms whose images lie 11.2 Å apart. There, at one mean-value k-point, away from Γ, VASP relaxed eleven defect structures with PBEsol, and then, with r²SCAN, the best at each charge that the defect held. A relaxation stops, often at its first step in the second functional, once it is predicted to gain under 4 meV more in the first or 8 meV in the second, and that gain is counted. One that runs out of steps may have up to 50 meV left. The size correction (after Kumagai and Oba) uses a static permittivity of 23 to 25 by axis. Of two sites it is on the one that is lowest at a charge of +1, by 0.05 eV in PBEsol. Its other charges were started only there, and on another site its levels may differ.", "The remaining notes are on the crystal's structure and ground state.", "The gap in r²SCAN is typically 20 to 30% too narrow, by our tests."], "caution": "Some of these results are doubtful; see the notes after them.", "values": {"host_band_gap_eV": 4.16, "stable_charges": [1, 0], "further_charges_may_be_stable": true, "transition_levels": [{"charges": "+1/0", "above_valence_band_eV": 4.14, "below_conduction_band_eV": 0.01, "kind": "shallow donor"}], "formation_energy_with_fermi_level_at_valence_band_top_eV": {"+1": -3.35, "0": 0.8}, "formation_energy_with_fermi_level_in_mid_gap_eV": -1.27, "growth_for_these_energies": {"favours_the_defect": "most", "chemical_potentials_from_elements_at_0_K_eV": {"F": -6.25, "O": -5.46}, "in_equilibrium_with": ["the phases into which the crystal would decompose, in its place", "solid BaO from the Materials Project", "solid BaF₂ from the Materials Project", "solid Ba₂O from our own calculations"]}}, "structure": {"cell": {"a": 3.731, "c": 9.195}, "sites": [["Ba", "1a", 0, 0, 0], ["Sr", "2d", "1/3", "2/3", 0.3404], ["O", "1b", 0, 0, 0.5], ["O", "2d", "1/3", "2/3", 0.8189]], "relaxed_in": "r²SCAN", "starting_structure": "a calculated one from the Open Quantum Materials Database"}, "ground_state": {"method": "r²SCAN", "program": "our DFT code", "energy_above_hull_meV_per_atom": 20, "magnetic_order": "none"}, "notes_on_the_results": {"notes": ["Aligned by the mean electrostatic potential, HSE06's valence-band top lies 0.74 eV below r²SCAN's, and its conduction-band bottom 0.32 eV above r²SCAN's, whose gap is 3.09 eV with the supercell's settings. Unless it is said below, a deep level stays put while those edges move, so its depth changes by that edge's shift.", "The formation energies and levels are from single points in our DFT code with r²SCAN, at the same k-point, on the structures that VASP relaxed: the perfect cell's and the defect's at a charge of +1. The elements' energies are our DFT code's too, as the chemical potentials are. The structures, the spins, the orbitals that decide which states count and the band masses are VASP's. So are r²SCAN's own gap and band edges above.", "The level (+1/0) is shallow: no deeper state of its electron was found by a search that began in PBEsol, and a hydrogen-like model with a calculated band mass of 0.53 free-electron masses binds it by roughly 0.012 eV.", "At a charge of +1, it has 3 Sr at 2.65 Å and 3 Ba at 2.85 Å, where O had 3 Sr at 2.61 Å and 3 Ba at 2.72 Å.", "These energies put the crystal 20 meV per atom above its competing phases of other formulas, which is within the functional's error, so it is taken as level with them, which narrows the chemical potentials' range or fixes them.", "At a charge of −1 the extra electrons spread widely from each of the search's usual starting structures that settled in PBEsol, whose conduction band lies too low. So four distorted starting structures were relaxed again at a k-point where that band lies 0.46 eV higher. None gave a settled structure with those electrons localised in the gap. A DX centre isn't ruled out.", "F₂ and O₂ are taken as no richer than at 1000 K and 1 bar, and all else is at 0 K. With the Fermi level less than 3.35 eV above the valence-band top its energy is below zero, so it would form until it had pushed the Fermi level back.", "Only the nearest neighbours are listed, so longer bonds may be left out. HSE06 often makes so wide a gap too narrow, by a few tenths of an eV or, in the widest, by over 2 eV, so levels may lie further from one edge or both than is given, and one just inside the true gap may be missed. The edges' error also passes into the formation energies of charged states, and of those with a shallow or localised carrier."]}, "run_times": {"this_property": ["Our DFT code, r²SCAN single point, 3 runs: from 3 s (6 atoms, 72 k-points) to 49 s (54 atoms, 1 k-point, charged cell) on 4 vCPUs (Intel Xeon), summing to 68 s.", "Our DFT code, HSE06 single point with band energies (6 atoms, 50 k-points, bands at 1 k-point): 14 s on 16 vCPUs (AMD EPYC).", "Our DFT code, r²SCAN single point with band energies (6 atoms, 243 k-points, bands at 4 k-points): 5 s on 4 vCPUs (Intel Xeon 6975P-C).", "Our DFT code, r²SCAN DFPT Γ-point phonons, permittivity and Born charges with their ground state (6 atoms, 72 k-points, further k-points of its own for the field's response): 23 s on 4 vCPUs (Intel Xeon Platinum 8488C).", "pydefect, finite-size charge corrections, 10 runs: 2 to 3 s each on 4 vCPUs (AMD EPYC), summing to 21 s.", "Its runs, timed or not, include those on the perfect crystal, and any on an element, but not those behind its hull of competing phases."]}}